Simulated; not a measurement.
{"formula": "Ru2Zn3Sn2", "space_group": "Pnma", "property": "core-level shift in X-ray photoemission", "of": {"line": "Zn 2p", "reference": "zinc, in space group 194"}, "method": {"name": "r²SCAN without spin–orbit coupling, with a core electron lifted to the Fermi level on one atom in a supercell of 56 atoms, and the valence electrons relaxed (ΔSCF). Our own script subtracts the reference crystal's result", "program": "VASP 6.6.1", "known_error": "In our tests on 43 lines of metals it missed the measured shifts by 0.3 eV on average, and Pd's and Pt's in intermetallics were about 0.6 too high."}, "notes": ["The sites of Zn are numbered as the structure lists them, and a value without a site is the mean over its atoms.", "A positive shift is a higher binding energy than the reference's. The initial-state part is from the level's depth in the ground state, and the screening part is positive where the hole is screened less well than in the reference. Satellites, vibrations and surfaces are left out.", "The level's depth is from the crystal's own cell, and the screening part from two runs of the supercell with the same settings, with the hole and without. There the hole's atom is a species of its own, and the others may have softer PAW files.", "The reference was calculated at its measured structure."], "values": {"binding_energy_from_the_fermi_level_eV": 1021.46, "binding_energy_shift_eV": -0.34, "initial_state_part_eV": -0.5, "screening_part_eV": 0.16, "binding_energy_from_the_fermi_level_by_site_eV": {"Zn1": 1021.47, "Zn2": 1021.5, "Zn3": 1021.41}, "binding_energy_shift_by_site_eV": {"Zn1": -0.33, "Zn2": -0.3, "Zn3": -0.39}, "initial_state_part_by_site_eV": {"Zn1": -0.45, "Zn2": -0.4, "Zn3": -0.66}, "screening_part_by_site_eV": {"Zn1": 0.12, "Zn2": 0.1, "Zn3": 0.27}, "counted_from": "the Fermi level", "reference_counted_from": "the Fermi level"}, "structure": {"cell": {"a": 8.217, "b": 4.14, "c": 13.746}, "sites": [["Ru", "4c", 0.0416, 0.25, 0.1446], ["Ru", "4c", 0.1497, 0.25, 0.3693], ["Zn", "4c", 0.1576, 0.25, 0.8681], ["Zn", "4c", 0.4118, 0.25, 0.7576], ["Zn", "4c", 0.4634, 0.25, 0.9604], ["Sn", "4c", 0.3451, 0.25, 0.1963], ["Sn", "4c", 0.3539, 0.25, 0.5226]], "relaxed_in": "r²SCAN", "starting_structure": "a measured one from the Crystallography Open Database"}, "ground_state": {"method": "r²SCAN", "program": "our DFT code", "energy_above_hull_meV_per_atom": 0, "magnetic_order": "none"}, "run_times": {"this_property": ["VASP, r²SCAN ground state with its core levels, 2 runs: 24 s (2 atoms, 8,750 k-points) and 30 min (28 atoms, 180 k-points) on 16 vCPUs (AMD EPYC).", "VASP, r²SCAN ΔSCF core-level binding energy from a ground state and a core-hole run, 4 runs: from 4.3 min (36 atoms, 4×4×4 k-mesh) to 29 min (56 atoms, 32 k-points) on 16 vCPUs, summing to 78 min.", "Together these used 29 vCPU-hours.", "Its runs, timed or not, include those on its reference."]}}